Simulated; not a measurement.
{"formula": "ScZnSb2", "space_group": "Cm", "property": "optical response and colour of a metal", "method": {"name": "r²SCAN", "program": "dft", "known_error": "In our tests on 21 metals, its reflectance near 633 nm missed the measured one by 4 percentage points in the median, but by 19 to 28 in copper, TiN and AuAl₂, and in an earlier test by 38 in VN."}, "notes": ["The spectrum is that of independent particles, without local fields or spin–orbit coupling. The free electrons' damping isn't calculated, but taken as 0.1 eV. The transitions between bands are smeared by 0.1 eV, and their lifetimes, which would smooth peaks and dips, are left out.", "A reflectance is a flat surface's at normal incidence, and the colour is that of its mirror reflection in daylight. They and ε are means over polarisations. The film is free-standing and has that mean ε, and the sunlight is AM1.5G. The sphere is far smaller than the wavelength, and a value for a range is a mean over photon energy.", "The lowest plasmon is taken as the first energy at which ε₁ rises through zero with an ε₂ under 2, or under 5 if that zero is sharp. The strongest peak of energy loss can lie far higher. Over 8 eV ε₁ often grazes zero, so the plasmon can be many eV wide, and another zero could have counted. Its energy hasn't been tested against measurement."], "values": {"unscreened_plasma_energy_of_free_electrons_eV": 5.37, "least_unscreened_plasma_energy_over_polarisations_eV": 3.55, "polarisation_of_plasmon_and_onset": "in the direction in which the crystal conducts best", "lowest_plasmon_eV": 15.1, "interband_onset_eV": null, "reflectance_percent": {"450 nm": 53, "550 nm": 57, "633 nm": 58, "650 nm": 58}, "permittivity_at_633_nm": {"ε1": -1.0, "ε2": 22}, "interband_ε2": {"0.5 eV": 47, "0.75 eV": 37, "1 eV": 31, "1.25 eV": 26, "1.5 eV": 22, "2 eV": 22, "3 eV": 16, "5 eV": 8.6}, "plasmonic_quality_−ε1/ε2_at_633_nm": 0.05, "colour_CIELAB": {"L*": 80, "a*": -1, "b*": 3, "C*": 3}, "sunlight_absorbed_by_an_opaque_piece_percent": 38, "daylight_through_a_10_nm_film_percent": 21, "width_of_hyperbolic_range_eV": 0.0, "absorption_of_a_small_sphere_in_water_um2_per_um3": {"400 to 700 nm": 14, "700 to 1350 nm": 4.4}, "mean_interband_ε2_from_800_to_2500_nm": 31}, "structure": {"cell": {"a": 10.881, "b": 3.919, "c": 4.291, "beta": 99.31}, "sites": [["Sc", "2a", 0, 0, 0], ["Zn", "2a", 0.202, 0, 0.5801], ["Sb", "2a", 0.4457, 0, 0.4761], ["Sb", "2a", 0.7196, 0, 0.0548]], "relaxed_in": "r²SCAN", "starting_structure": "a calculated one from the Alexandria database"}, "ground_state": {"method": "r²SCAN", "program": "dft", "energy_above_hull_meV_per_atom": 160, "magnetic_order": "none"}, "notes_on_the_results": {"notes": ["The free electrons' plasma energy is 5.37 eV (6.7 at 42° from a, 5.4 along b and 3.6 at 33° from c). The plasmon is given for light polarised in the direction in which the crystal conducts best. With the transitions between bands, the lowest plasmon lies at 15.10 eV, where that polarisation's ε₁ rises through zero and ε₂, with the free electrons' part, is 0.38.", "For light polarised in the direction in which the crystal conducts best, the ε₂ of the transitions between bands is already over 1 at 0.3 eV, the lowest energy that is looked at, so no onset is given. A clear window, in which it stays under 1 just above the plasmon, is looked for only where the plasmon lies under 5 eV.", "At 633 nm, by axis, ε is −6.5 + 21i at 45° from a, −5.4 + 21i along b and 8.9 + 25i at 35° from c. Depending on the polarisation, the reflectance runs from 53 to 61%, a contrast of 7 points by the unrounded values.", "The absorption of a small sphere of it in water has no strong, clear peak between 0.5 and 5 eV, but rises to 61 μm² per μm³ by 5 eV. The sphere's plasmon needs ε₁ near −3.5 and a small ε₂.", "From 0.66 eV to 3.30 eV, ε₁ is negative for one polarisation and positive for another. But to count as hyperbolic it has to be larger in size than ε₂ in both, and no such range is 0.05 eV wide. Within that stretch it comes nearest at 1.40 eV, where ε is −18 + 19i at 44° from a and 15 + 23i at 35° from c."]}, "run_times": {"this_property": ["r²SCAN single point with independent-particle optics (4 atoms, 720 k-points, 60 bands, k·p interpolation between the k-points): 62 s on 4 vCPUs (AMD EPYC)."]}}